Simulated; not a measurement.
{"formula": "La3Mg4Ir4", "space_group": "Immm", "property": "Bader charges", "method": {"name": "r²SCAN, with Bader's analysis of the density", "program": "our DFT code", "known_error": "In our tests on over 100 crystals, our DFT code's and VASP's mean charges of an element differed by 0.01 e in the median, and by about 0.3 e at most, in perchlorates, where our DFT code's match a calculation with all the electrons."}, "notes": ["Sites are numbered by element in the order of the structure's list, and are given only where an element's atoms differ by 0.05 e or more.", "A Bader charge is not an oxidation state: in a salt it's usually smaller, and in an alloy it also counts how the atoms share the space.", "Our own script averages the atoms' charges, and gives any maximum of the density on a bond between two like atoms of a non-metal or metalloid to those atoms.", "Electrons between the atoms, as in an electride, count as an atom's unless the density has a maximum there.", "The values leave out spin–orbit coupling."], "values": {"mean_charges_e": {"La": 1.42, "Mg": 1.49, "Ir": -2.56}, "charges_of_unlike_sites_e": {"La1": 1.54, "La2": 1.37, "Ir1": -2.07, "Ir2": -3.05}, "mean_basin_volumes_Å3": {"La": 21.7, "Mg": 6.5, "Ir": 36.2}}, "structure": {"cell": {"a": 4.117, "b": 7.89, "c": 14.529}, "sites": [["La", "2a", 0, 0, 0], ["La", "4j", 0.5, 0, 0.3831], ["Mg", "8l", 0, 0.31, 0.3244], ["Ir", "4h", 0, 0.1923, 0.5], ["Ir", "4i", 0, 0, 0.2311]], "relaxed_in": "r²SCAN", "starting_structure": "a calculated one from the Alexandria database"}, "ground_state": {"method": "r²SCAN", "program": "our DFT code", "energy_above_hull_meV_per_atom": 61, "magnetic_order": "none"}, "run_times": {"this_property": ["Our DFT code, r²SCAN single point with Bader charges (11 atoms, 384 k-points): 38 s on 4 vCPUs (AMD EPYC)."]}}